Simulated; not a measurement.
{"formula": "MgGe2Te3", "space_group": "Immm", "property": "effective masses", "method": {"name": "r²SCAN+rVV10 without spin–orbit coupling or phonons, as the bare bands' conductivity masses, averaged over each edge's carriers at 300 K", "program": "The DFT code and BoltzTraP2 26.3.1", "known_error": "In our tests against HSE06 with spin–orbit coupling, r²SCAN's mean masses were 8% off for the electrons of 12 semiconductors and 13% off for the holes of nine, which were mostly too light."}, "notes": ["A carrier's mass is the harmonic mean over directions.", "The distance to the next band is the least at one k-point, among the states within 0.1 eV of the edge.", "Spin–orbit coupling on its heavy atoms can change the masses markedly.", "Coordinates of k are in the reciprocal axes of the conventional cell."], "caution": "The crystal's structure or ground state is in some doubt; see the notes after the results.", "values": {"electron_mass_mₑ": 0.21, "electron_masses_by_direction_mₑ": {"along c": 0.15, "along a": 0.23, "along b": 0.36}, "electron_density_of_states_mass_mₑ": 0.36, "effective_density_of_conduction_states_at_300_K_per_cm3": 5.4e+18, "conduction_bottom_at": "near k = (0.31, 0, 1)", "distance_to_the_next_conduction_band_eV": 2.55, "hole_mass_mₑ": 0.12, "hole_masses_by_direction_mₑ": {"along a": 0.09, "along b": 0.095, "along c": 0.24}, "hole_density_of_states_mass_mₑ": 0.34, "effective_density_of_valence_states_at_300_K_per_cm3": 5e+18, "valence_top_at": "zone-boundary point k = (0, 0, 1)", "distance_to_the_next_valence_band_eV": 1.01}, "structure": {"cell": {"a": 4.228, "b": 5.926, "c": 12.592}, "sites": [["Mg", "2a", 0, 0, 0], ["Ge", "4i", 0, 0, 0.3343], ["Te", "2d", 0.5, 0, 0.5], ["Te", "4j", 0.5, 0, 0.1662]], "relaxed_in": "r²SCAN+rVV10", "starting_structure": "a calculated one from the Alexandria database"}, "ground_state": {"method": "r²SCAN+rVV10", "program": "dft", "energy_above_hull_meV_per_atom": 61, "magnetic_order": "none"}, "notes_on_the_results": {"notes": ["The remaining notes are on the crystal's structure and ground state.", "In r²SCAN+rVV10, a gap as narrow as this crystal's is often half the real one, or less."]}, "run_times": {"this_property": ["r²SCAN+rVV10 single point with band energies (6 atoms, 144 k-points, bands at 65 k-points): 13 s on 4 vCPUs (AMD EPYC).", "r²SCAN+rVV10 single point with band energies, 5 runs (6 atoms, 144 k-points): from 7 s (bands at 260 k-points) to 14 s (bands at 261 k-points) on 16 vCPUs (AMD EPYC), summing to 50 s.", "BoltzTraP2, band interpolation and Boltzmann transport (6 atoms, 3 bands, 834 irreducible k-points): 35 s on 4 vCPUs (AMD EPYC).", "Together these used 17 vCPU-minutes."]}}